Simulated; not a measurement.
{"formula": "TiAl", "space_group": "P4/mmm", "property": "the elastic constants, and the bulk, shear and Young's moduli", "method": {"name": "small strains, starting from the crystal as relaxed in PBE", "program": "our DFT code", "run_in": "PBE", "as_run": ["Our DFT code strained the relaxed crystal, in PBE."], "in_general": "The cell is strained slightly along each independent direction, its atoms are relaxed, and the elastic constants are read from the stresses, in the ground state's own method and magnetic order. The moduli are Hill's means for a dense polycrystal at 0 K. They say how a perfect crystal gives at first, and nothing of when it yields or breaks. Our DFT code, VASP or ABINIT gives the forces and stresses, and our own scripts fit the constants to them. Outside our DFT code they also relax the atoms, and they correct VASP's stress for its cutoff."}, "notes": ["Our DFT code strained the relaxed crystal, in PBE."], "values": {"bulk_modulus_in_GPa": 114, "shear_modulus_in_GPa": 70, "Young's_modulus_in_GPa": 174}, "structure": {"cell": {"a": 2.824, "c": 4.072}, "sites": [["Ti", "1a", 0, 0, 0], ["Al", "1d", 0.5, 0.5, 0.5]], "relaxed_in": "PBE", "starting_structure": "a calculated one from the Materials Project"}, "notes_on_the_results": {"notes": ["Elastic constants in GPa (atoms relaxed under strains of about 2%, x along a and y in the plane of a and b): C₁₁ = 201, C₁₂ = 59.0, C₁₃ = 85.0, C₃₃ = 170, C₄₄ = 112, C₆₆ = 41.4.", "A polycrystal, by Hill's mean: bulk modulus 114 GPa, shear modulus 69.6 GPa, Young's modulus 174 GPa, Poisson's ratio 0.25."]}, "run_times": {"this_calculation": ["Our DFT code, PBE relaxation in a fixed cell for the elastic constants, 4 runs (2 atoms, 16,820 k-points, 1 step): 4 to 16 s each on 16 vCPUs, summing to 37 s."]}}